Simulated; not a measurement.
{"kind": "the pinning of a ferroelectric domain wall by a point defect", "material": "AlN", "phase": "wurtzite (P6₃mc), whose non-polar parent has flat hexagonal layers. That phase is assumed, and needn't be the stable one, nor switch in practice", "condition": "on its own relaxed lattice", "wall": "180° wall on (10-10), the zigzag inversion boundary IDB*", "defect": "a vacancy of Al paired with O in place of N, with a charge of −2", "site": "at (0.333, 0.667, 0) and (−0.333, 0.333, 0) of the non-polar parent's cell", "method": "Plane-wave PAW DFT at 0 K, with no applied field and no zero-point energy, in our DFT code, whose builds are named with the runs below. The main method is r²SCAN+rVV10, on whose forces the structures were relaxed. The periodic cell has 216 sites and two walls, and is 24 Å long. Its vectors are held at the clean cell's, midway through a step. The defect repeats every 9.3 Å along the wall, one to 93 Å², and every energy is for that area. A uniform background balances its charge, with no correction. Its images make a charged sheet, whose field can attract a wall that is more polarisable than a domain. One wall was put at 4 places, 2.7 Å apart. At each, the defect began on its own site, wherever the switching had carried that, and its diffusion wasn't searched. Deep in a domain the defect lies 8.1 Å or more from either wall. Each time DFT relaxed it, the learned potential PET-MAD then relaxed 11 shaken copies, and DFT tried the lowest other forms that it found, and those from the wall's other places, if any. A wall's stated distance leaves out any slide or lean of under a fifth of a step. At its lowest place, the host's moves and any empty site count from a clean cell whose wall lies only about there, which can shift them by 0.1 Å or more. A climbing elastic band joins each place to the next. It began on the clean wall's path, and on another too where PET-MAD found a lower one from other orders of the moving rows. The wall was held flat, so that all the rows of atoms in one plane reverse together, and PET-MAD proposed the band's steps. A wall that moves row by row meets lower barriers. The values in r²SCAN, PBEsol, LDA and HSE06 are single points on the main method's structures, stretched to each one's own lattice, which tend to agree better than separate relaxations would. Our DFT code's energies are on a shifted 2×2×1 k-mesh, at a cutoff of 540 eV (510 in HSE06). Its search for lower electronic states was on for each of those points, which were closed shells, without spin.", "numerical_checks": "For 55 cases in AlN, GaN and ZnO, a cell of 1.5 or 2 times the area, with longer columns, changed 54 bindings by 0.012 eV on average (7% of their mean size, and 0.15 eV at most, though some under 0.04 eV rose by half or more), and one by 0.22 eV, or 46% (GaN's N vacancy with a charge of +3, which took another form in the wider cell). But the barrier through the defect, less the clean wall's, fell in 46 of the 47 that have one, on average by about 100% of its mean size, and in nine enough to change its sign. For three defects in PbTiO₃, at 2.25 times the area, those two changes were 27% and 87%. For six at HfO₂'s Pbca wall, at twice the area, they were 7% and 104%, and for a charged vacancy the second changed sign. At another of HfO₂'s (010) walls three bindings fell by 8 to 38%, most for a charged vacancy that had held the wall partway through a step. So barriers, and such bindings, hold only for the cell that is named. Other walls of fluorites, and the niobates, hadn't been compared so. In 16 cases VASP's bindings on the same structures differed by 4% on average. Three times as many shaken copies changed none of 15 defects in AlN, HfO₂ and PbTiO₃ by over 1 meV, but shakes can miss a lower form altogether. Only fluorites can have had such starts, and the method says if they did. ", "series": ["The 180° wall on (10-10), the zigzag inversion boundary IDB*, in AlN, on its own relaxed lattice, with a defect at (0.333, 0.667, 0) and (−0.333, 0.333, 0) of the non-polar parent's cell, in a supercell of 216 sites, changing the defect"], "lab_check": "No measured barrier or binding energy was found, nor any directly measured wall energy, so those are unchecked. The main method met five of six marks on walls' structure and gap, which were set beforehand. At GaN's (10-10) wall one domain's Ga layers lie 7.5 pm along c from the other's N layers, against a measured 8 ± 1 (7% less), and the wall expands by 4.7 pm, against 0 ± 4, which is the miss (1.7% of the planes' spacing; Labat et al., doi:10.1021/acsnano.5b03857). That plane is lower than (11-20), as is seen. The gap there is unchanged within 0.4%, where luminescence suggests a fall of 0.55% (arXiv:1607.04036). That met its mark only barely, so small changes of a gap shouldn't be trusted. In GaN with 31% Sc, the steps between facing columns are 2% larger for the metals, and 15% smaller for N, than those imaged in a film that its authors modelled at that share (arXiv:2312.08645).", "frame": "The wall lies in the xy plane, with the domain A above it and B below, and a step moves it upwards, so that B grows. From the non-polar parent, A's cations are shifted against its anions towards +x, and B's towards −x, and at a 90° wall both towards +z as well. A row is a line of atoms along x.", "meanings": "The binding energy is how far the lowest of the wall's places lies below the defect deep in the domain that it prefers. It's about zero or negative for a defect that repels the wall. The highest climb is the largest rise from any place to a later one as the wall passes, where steps beyond those calculated are taken to have the clean barrier.", "binding_energy_eV": {"r²SCAN+rVV10": 0.637, "r²SCAN": 0.62, "PBEsol": 0.624, "LDA": 0.646, "HSE06": 0.634}, "energy_deep_in_B_less_that_deep_in_A_eV": {"r²SCAN+rVV10": 0.0, "r²SCAN": 0.0, "PBEsol": 0.0, "LDA": 0.0, "HSE06": 0.0}, "clean_wall's_barrier_eV": {"r²SCAN+rVV10": 3.109, "r²SCAN": 3.11, "PBEsol": 2.868, "LDA": 2.976, "HSE06": 3.071}, "highest_climb_to_pass_the_defect_upwards_and_downwards_eV": {"r²SCAN+rVV10": [3.759, 3.98], "r²SCAN": [3.745, 3.965], "PBEsol": [3.51, 3.702], "LDA": [3.637, 3.846], "HSE06": [3.721, 3.932]}, "agreement": "The methods agree on the sign of the defect's binding energy to the wall, and span 4% of the largest value. The methods agree on the sign of the highest climb to pass the defect, in the harder direction, less the clean wall's barrier, and span 4% of the largest value.", "as_the_wall_passes": {"states": ["defect deep in A", "wall 2.7 Å below the pair's middle", "top of band 1", "wall 0.0 Å above the pair's middle", "top of band 2", "wall 2.7 Å above the pair's middle", "top of band 3", "wall 5.4 Å above the pair's middle", "defect deep in B"], "energies_eV": {"r²SCAN+rVV10": [0.0, -0.048, 3.343, -0.637, 1.947, 0.315, 3.123, 0.044, 0.0], "r²SCAN": [0.0, -0.049, 3.345, -0.62, 1.967, 0.322, 3.125, 0.044, 0.0], "PBEsol": [0.0, -0.041, 3.078, -0.624, 1.772, 0.288, 2.885, 0.04, 0.0], "LDA": [0.0, -0.042, 3.2, -0.646, 1.83, 0.296, 2.991, 0.041, 0.0], "HSE06": [0.0, -0.047, 3.299, -0.634, 1.925, 0.316, 3.088, 0.043, 0.0]}}, "in_r²SCAN+rVV10": {"clean_wall_energy_mJ_per_m2": 257, "single_domain": {"lattice_Å": {"a": 3.104, "c": 4.973}, "change_of_polarisation_as_the_wall_passes_by_Berry_phases_µC_per_cm2": 269.7}, "deep_in_A": {"a vacancy of Al": {"distances_of_the_nearest_counter_ions_from_the_empty_site_Å": [2.06, 2.06, 2.15, 2.21, 3.13]}, "O in place of N": {"distances_to_the_nearest_counter_ions_Å": [1.8, 1.8, 1.84, 3.23, 3.35], "Bader_charge": -1.75}, "from_the_first_part_to_the_second_Å": [-0.72, 0.0, -2.09], "furthest_move_of_a_host_atom": "N, by 0.25 Å"}, "deep_in_B": {"a vacancy of Al": {"distances_of_the_nearest_counter_ions_from_the_empty_site_Å": [2.06, 2.06, 2.14, 2.21, 3.13]}, "O in place of N": {"distances_to_the_nearest_counter_ions_Å": [1.8, 1.8, 1.84, 3.23, 3.35], "Bader_charge": -1.75}, "from_the_first_part_to_the_second_Å": [0.72, 0.0, -2.09], "furthest_move_of_a_host_atom": "N, by 0.25 Å"}, "at_the_lowest_of_the_wall's_places": {"a vacancy of Al": {"distances_of_the_nearest_counter_ions_from_the_empty_site_Å": [1.99, 1.99, 2.15, 2.38, 3.17]}, "O in place of N": {"distances_to_the_nearest_counter_ions_Å": [1.8, 1.8, 1.84, 3.2, 3.35], "Bader_charge": -1.76}, "from_the_first_part_to_the_second_Å": [-0.01, 0.0, -2.15], "furthest_move_of_a_host_atom": "N, by 0.46 Å"}}, "from_the_last_filled_level_to_the_first_empty_one_on_the_k-mesh_deep_in_A_deep_in_B_and_at_the_lowest_place_eV": {"about": "The charged sheet bends the bands across this cell, which can narrow these by 1 eV or more, and in a squat cell its images can widen them. So they're neither the crystal's gap nor a lone defect's level.", "r²SCAN+rVV10": [3.16, 3.16, 3.28], "HSE06": [3.91, 3.91, 4.04], "with_the_walls_and_no_defect": {"r²SCAN+rVV10": 5.5, "HSE06": 6.26}}, "structure_in_r²SCAN+rVV10": {"about": "The atoms within 3.9 Å of the first-named part of the defect at the lowest of the wall's places, in Å from it.", "atoms": ["N -0.624 1.655 0.920", "N -0.625 -1.655 0.920", "O -0.007 0.000 -2.150", "N 2.373 0.000 -0.115", "Al 1.799 0.000 -1.808", "Al -2.429 -1.518 0.839", "Al -2.429 1.518 0.839", "Al -0.005 -1.537 2.599", "Al -0.005 1.538 2.599", "Al 2.480 -1.545 0.841", "Al 2.480 1.546 0.841", "Al -0.011 -3.064 0.023", "Al -0.011 3.064 0.023", "N -3.172 0.000 0.021", "Al -0.671 1.560 -2.749", "Al -0.671 -1.560 -2.749", "N -0.576 0.001 3.571", "N 1.907 -1.549 2.659", "N 1.907 1.550 2.659", "N -0.095 3.094 -1.899", "N -0.095 -3.094 -1.899", "N 1.924 -3.111 -0.022", "N 1.924 3.112 -0.022", "Al -3.195 0.000 -1.817"]}, "run_times": ["r²SCAN+rVV10 relaxation of the unit cell in our DFT code, with starts or steps proposed by the learned potential PET-MAD, and its Berry phases (4 atoms): 26 s on 8 vCPUs (AMD EPYC).", "r²SCAN+rVV10 relaxations and elastic bands of a clean wall in our DFT code, with starts or steps proposed by the learned potential PET-MAD (36 atoms): 259 s on 8 vCPUs (AMD EPYC).", "r²SCAN+rVV10 single points in our DFT code, with a search for lower electronic states, 2 runs (36 to 216 atoms): 39 to 346 s each on 8 vCPUs (AMD EPYC).", "r²SCAN+rVV10 relaxations and elastic bands of the clean wall in the defect's cell, in our DFT code, with starts or steps proposed by the learned potential PET-MAD (216 atoms): 1,138 s on 16 vCPUs (AMD EPYC).", "r²SCAN+rVV10 relaxations of the defect with the wall at one place, in our DFT code, with starts or steps proposed by the learned potential PET-MAD, 6 runs (215 atoms): 109 to 139 s each on 16 vCPUs (AMD EPYC).", "r²SCAN+rVV10 relaxations in our DFT code, where the defect's forms at the wall's places differed, from each other's: 5 s on 16 vCPUs (AMD EPYC).", "r²SCAN+rVV10 elastic bands of one step of the wall, in our DFT code, with starts or steps proposed by the learned potential PET-MAD, 3 runs (215 atoms): 921 to 3,207 s each on 16 vCPUs (AMD EPYC, Intel Xeon).", "r²SCAN relaxation of the unit cell in our DFT code, with starts or steps proposed by the learned potential PET-MAD, and its Berry phases (4 atoms): 22 s on 8 vCPUs (AMD EPYC).", "r²SCAN single points in our DFT code, with a search for lower electronic states (216 atoms): 166 s on 8 vCPUs (AMD EPYC).", "PBEsol relaxation of the unit cell in our DFT code, with starts or steps proposed by the learned potential PET-MAD, and its Berry phases (4 atoms): 20 s on 8 vCPUs (AMD EPYC).", "PBEsol single points in our DFT code, with a search for lower electronic states (216 atoms): 149 s on 8 vCPUs (AMD EPYC).", "LDA relaxation of the unit cell in our DFT code, with starts or steps proposed by the learned potential PET-MAD, and its Berry phases (4 atoms): 17 s on 8 vCPUs (AMD EPYC).", "LDA single points in our DFT code, with a search for lower electronic states (216 atoms): 111 s on 8 vCPUs (AMD EPYC).", "HSE06 relaxation of the unit cell in our DFT code, with starts or steps proposed by the learned potential PET-MAD (4 atoms): 19 s on 8 vCPUs (AMD EPYC).", "HSE06 single points in our DFT code, with a search for lower electronic states, 2 runs (215 to 216 atoms): 57 to 92 s each on one H200.", "r²SCAN+rVV10 single points in our DFT code, with a search for lower electronic states (215 atoms): 323 s on 16 vCPUs (AMD EPYC).", "r²SCAN single points in our DFT code, with a search for lower electronic states (215 atoms): 309 s on 16 vCPUs (AMD EPYC).", "PBEsol single points in our DFT code, with a search for lower electronic states (215 atoms): 193 s on 16 vCPUs (AMD EPYC).", "LDA single points in our DFT code, with a search for lower electronic states (215 atoms): 209 s on 16 vCPUs (AMD EPYC)."]}